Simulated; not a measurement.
{"formula": "Sc8P3Te4S", "space_group": "R-3m", "property": "Bader charges", "method": {"name": "r²SCAN, with Bader's analysis of the density", "program": "our DFT code", "known_error": "In our tests on over 100 crystals, our DFT code's and VASP's mean charges of an element differed by 0.01 e in the median, and by about 0.3 e at most, in perchlorates, where our DFT code's match a calculation with all the electrons."}, "notes": ["A Bader charge is not an oxidation state: in a salt it's usually smaller, and in an alloy it also counts how the atoms share the space.", "Our own script averages the atoms' charges, and gives any maximum of the density on a bond between two like atoms of a non-metal or metalloid to those atoms.", "Electrons between the atoms, as in an electride, count as an atom's unless the density has a maximum there.", "The values leave out spin–orbit coupling."], "structure": {"cell": {"a": 7.788, "c": 19.899}, "sites": [["Sc", "6c", 0, 0, 0.2351], ["Sc", "18h", 0.1642, 0.8358, 0.0985], ["P", "9d", 0.5, 0, 0.5], ["Te", "3a", 0, 0, 0], ["Te", "9e", 0.5, 0, 0], ["S", "3b", 0, 0, 0.5]], "relaxed_in": "r²SCAN", "starting_structure": "a calculated one from the Alexandria database"}, "values": {"mean_charges_e": {"Sc": 1.61, "P": -2.02, "Te": -1.3, "S": -1.64}, "mean_basin_volumes_Å3": {"Sc": 11.5, "P": 28.7, "Te": 35.9, "S": 26.7}}, "ground_state": {"method": "r²SCAN", "program": "our DFT code", "energy_above_hull_meV_per_atom": 34, "magnetic_order": "none"}, "run_times": {"this_property": ["Our DFT code, r²SCAN single point with Bader charges (16 atoms, 9×9×9 k-mesh): 11 s on 16 vCPUs (AMD EPYC)."]}}